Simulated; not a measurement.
{"formula": "K2B6H6", "space_group": "Fm-3m", "property": "Bader charges", "method": {"name": "r²SCAN, with Bader's analysis of the density", "program": "our DFT code", "known_error": "In our tests on over 100 crystals, our DFT code's and VASP's mean charges of an element differed by 0.01 e in the median, and by about 0.3 e at most, in perchlorates, where our DFT code's match a calculation with all the electrons."}, "notes": ["A Bader charge is not an oxidation state: in a salt it's usually smaller, and in an alloy it also counts how the atoms share the space.", "Our own script averages the atoms' charges, and gives any maximum of the density on a bond between two like atoms of a non-metal or metalloid to those atoms.", "The remaining notes are on the crystal's structure and ground state.", "The gap in r²SCAN is typically 20 to 30% too narrow, by our tests."], "structure": {"cell": {"a": 8.782}, "sites": [["K", "8c", 0.25, 0.25, 0.25], ["B", "24e", 0.1387, 0, 0], ["H", "24e", 0.2755, 0, 0]], "relaxed_in": "r²SCAN", "starting_structure": "a measured one from the Crystallography Open Database"}, "values": {"mean_charges_e": {"K": 0.86, "B": 0.4, "H": -0.68}, "mean_basin_volumes_Å3": {"K": 21.2, "B": 8.6, "H": 12.6}}, "ground_state": {"method": "r²SCAN", "program": "our DFT code", "energy_above_hull_meV_per_atom": 33, "magnetic_order": "none"}, "run_times": {"this_property": ["Our DFT code, r²SCAN single point with Bader charges (14 atoms, 6×6×6 k-mesh): 10 s on 4 vCPUs (AMD EPYC)."]}}